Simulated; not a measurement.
{"formula": "Y3Fe2", "space_group": "P4/mbm", "property": "orbital make-up of the electronic states", "method": {"name": "r²SCAN, with Löwdin's projections of the states", "program": "our DFT code", "known_error": "In our tests on 61 crystals, our DFT code and VASP agreed within 0.05 eV on a centre and 1 point on a share nine times in ten, but another choice of orbitals often changes a share by 10 to 60% of itself, and typically moves a centre by 0.1 eV, or by 0.3 for an early metal's d and 0.7 for a metal's p."}, "notes": ["Our DFT code projects the states on free atoms' orbitals, made orthogonal by Löwdin's method, and our own script averages over energy, so counts and shares are approximate.", "A shell's centre is the mean energy of the middle 80% of its filled states, over all its element's atoms, and its marks are the means around their 10% and 90% points. Its count includes its share of the bonds, so a formally empty shell has one too.", "Energies are from the Fermi level, and states are counted down to −12 eV, or −17 for Y 4d. A shell may have gaps between its marks, so its centre is a mean and needn't be a level. Weight in a distant band can pull a mark far out, and the centre too.", "Densities of states are of both spins, and are converged to about 5%, except beside narrow peaks and in dips. Those at the Fermi level are averaged over about 0.1 eV, so beside a steep edge they take in its tail.", "The rest of the states lies in shells that aren't named, such as most elements' outer s, or in no orbital, as between the atoms. Most metals' empty p shells aren't projected on, so their neighbours' counts and shares take in part of that weight.", "The d shell of Y is wide enough to take in part of the neighbours' states, so its weight in the filled states and at the Fermi level can be too high.", "The remaining notes are on the crystal's structure and ground state.", "r²SCAN puts the magnetic metals Cr, Fe and Co too low in energy beside many of their compounds, so one that has been made can seem unstable, most of all where that element is among its competing phases.", "r²SCAN can give a metal moments that are too large, or that the real one lacks, and can choose the wrong order."], "structure": {"cell": {"a": 7.65, "c": 4.095}, "sites": [["Y", "2a", 0, 0, 0], ["Y", "4h", 0.1735, 0.6735, 0.5], ["Fe", "4g", 0.3918, 0.8918, 0]], "relaxed_in": "r²SCAN", "starting_structure": "a calculated one from the Alexandria database"}, "values": {"filled_shells": {"Y 4d": {"electrons_per_atom": 2.1, "centre_eV": -1.5, "lower_mark_eV": -3.2, "upper_mark_eV": -0.3}, "Fe 3d": {"electrons_per_atom": 6.7, "centre_eV": -2.48, "lower_mark_eV": -3.7, "upper_mark_eV": -0.7}}, "states_at_the_fermi_level_per_eV_per_atom": 1.04, "mean_states_per_eV_per_atom_in_ranges_from_the_fermi_level": {"−1.5 to 0 eV": 1.1, "−0.3 to 0 eV": 0.98, "0 to 0.3 eV": 1.19, "0 to 1.5 eV": 1.36}, "shares_at_the_fermi_level_percent": {"Y 4d": 48, "Fe 3d": 36, "the rest": 15}, "states_at_the_fermi_level_per_eV_per_atom_of_its_element": {"Y 4d": 0.84, "Fe 3d": 0.94}}, "ground_state": {"method": "r²SCAN", "program": "our DFT code", "energy_above_hull_meV_per_atom": 162, "magnetic_order": "ferromagnetic"}, "notes_on_the_results": {"notes": ["Within 1.5 eV of the Fermi level the density of states, per eV and atom and averaged over about 0.1 eV, is highest (1.65) at −1.00 eV. It stays above half of that from −1.38 to −0.58 eV. Within 1.5 eV of the Fermi level it is lowest (0.71) at the lower end of that range.", "The remaining notes are on the crystal's structure and ground state.", "Another structure of this formula, one built by analogy in space group Pnnm, lies 43 meV per atom below the crystal."]}, "run_times": {"this_property": ["Our DFT code, r²SCAN single point with density of states (10 atoms, 225 k-points, 1,296-point k-mesh for the density of states, spin-polarised): 29 s on 16 vCPUs (AMD EPYC)."]}}